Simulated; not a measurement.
{"formula": "Na3LaU2N6", "space_group": "C2/m", "property": "refractive index and optical absorption", "method": {"name": "r²SCAN by independent particles, moved to HSE06's gap, without excitons, local fields, phonons or spin–orbit coupling", "program": "dft", "known_error": "In our tests on 54 crystals with direct gaps over 1.2 eV, it missed the refractive index measured below the gap by 3% on average, while Abbe numbers were about a quarter too high, and absorption near the edge was often only half the measured."}, "notes": ["The onsets share the error of HSE06's gap. In our three tests on gaps that end in an empty f level, HSE06 without spin–orbit coupling lay 0 to 1.1 eV above the measured optical gap.", "Coordinates of k are in the reciprocal axes of the conventional cell.", "The remaining notes are on the crystal's structure and ground state.", "In our tests against measurement, r²SCAN bound U₂N₃ too strongly, by 0.12 to 0.15 eV per atom, though it had UN's formation energy right.", "With spin–orbit coupling a gap in r²SCAN is usually too narrow, so it needn't be nearer the real one than the gap without."], "caution": "Some of these results are doubtful; see the notes after them.", "values": {"refractive_index_at_long_wavelengths": 2.47, "electronic_permittivity": 6.12, "refractive_index_at_589_nm": 2.66, "refractive_index_at_589_nm_by_polarisation": {"at 28° from c": 2.25, "along b": 2.79, "at 40° from a": 2.89}, "birefringence_at_long_wavelengths": 0.543, "birefringence_at_589_nm": 0.641, "abbe_number": null, "onset_of_direct_absorption_at_1_per_μm_eV": 2.73, "onset_above_band_gap_eV": 0.47, "onset_of_direct_absorption_at_10_per_μm_eV": 3.11, "direct_absorption_at_589_nm_per_μm": 0, "efficiency_of_an_ideal_solar_cell_0.5_μm_thick_by_direct_absorption_percent": 7.2}, "structure": {"cell": {"a": 15.347, "b": 3.588, "c": 6.962, "beta": 101.88}, "sites": [["Na", "2a", 0, 0, 0], ["Na", "4i", 0.3257, 0, 0.6605], ["La", "2c", 0, 0, 0.5], ["U", "4i", 0.331, 0, 0.1649], ["N", "4i", 0.1644, 0, 0.6401], ["N", "4i", 0.1898, 0, 0.057], ["N", "4i", 0.4648, 0, 0.2397]], "relaxed_in": "r²SCAN", "starting_structure": "a calculated one from the Alexandria database"}, "ground_state": {"method": "r²SCAN", "program": "dft", "energy_above_hull_meV_per_atom": 0, "magnetic_order": "none"}, "notes_on_the_results": {"notes": ["Every transition is moved up by 1.29 eV, which makes the least direct gap 2.33 eV, as in HSE06. The band gap in HSE06 is 2.26 eV, and without phonons nothing is absorbed between the two.", "The transition across r²SCAN's least direct gap, at the zone-boundary point k = (0, 0, 0.5), is forbidden or nearly so: its Kane energy 2|p|²/m is under 0.01 eV. No transition at that point up to 3.0 eV higher has a mean Kane energy of 1 eV.", "Direct absorption that is under 1 per μm, but can still matter in a thick piece, begins at the least direct gap of 2.33 eV.", "Some polarisation reaches 1 per μm at 2.72 eV, and at 2.89 eV all of them do, a spread of 0.17 eV. The first polarisation lies at 35° from a and the last along a, 38° apart.", "Up to 9 eV, the mean ε₂, smoothed by 0.1 eV, has peaks of 6.3 at 4.9 eV and 6.4 at 6.1 eV.", "The mean index rises by 0.1976 from 656 to 486 nm, for an Abbe number of 8.4, which doesn't count, since the crystal absorbs at or near those wavelengths.", "Sunlight (AM1.5G) offers 9.5 mA/cm² above the band gap of 2.26 eV, of which a film 500 nm thick on a mirror, with no reflection at its front, absorbs 4.0 by direct transitions. With only the radiative loss of a perfect absorber with that gap, a film's efficiency would be 7.2%. That is as uncertain as the absorption near the edge.", "The shift exceeds the gap that it corrects, so the strength of the absorption near the edge is uncertain. With an empty 5f shell, the real absorption can begin far under HSE06's gap. UO₃'s begins about 1 eV under it (Wei et al., Chem. Sci. 16, 6744, 2025), and uranyl salts absorb from 2.5 eV (Skrodzki et al., Sci. Rep. 8, 11629, 2018), though our HSE06 gives UO₂F₂ a gap of 5.0 eV. If p, d or f levels of uranium form a band edge, spin–orbit coupling mixes them, which can brighten a weak or forbidden transition, though not one that parity forbids, and can shrink the spread between polarisations. r²SCAN misplaces the f levels of La and uranium, so the transitions from or to them are unreliable.", "Spin–orbit coupling, which is left out, narrows the least direct gap by 0.23 eV, and may move the onsets by as much. The absorption at 589 nm could then be much stronger.", "The remaining notes are on the crystal's structure and ground state.", "At its size, the gap in r²SCAN is typically 20 to 40% too narrow, by our tests, and can be under half the real one."]}, "run_times": {"this_property": ["HSE06 single point with band energies (12 atoms, 96 k-points, bands at 3 k-points): 37 min on 16 vCPUs (AMD EPYC).", "r²SCAN single point with independent-particle optics (12 atoms, 96 k-points, 124 bands, k·p interpolation between the k-points): 70 s on 4 vCPUs (Intel Xeon).", "r²SCAN single point with independent-particle optics (12 atoms, 96 k-points, 1 k-point for the optics, 53 empty bands): 31 s on 4 vCPUs (Intel Xeon).", "Together these used 10 vCPU-hours."]}}